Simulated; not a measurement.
{"formula": "Tl4GaBr5", "space_group": "I4/mmm", "property": "spin–orbit splittings at the band edges", "method": {"name": "r²SCAN with spin–orbit coupling", "program": "dft", "known_error": "In our tests on 11 semiconductors with no atom heavier than tellurium, r²SCAN's split-off energies were typically 5% under the measured ones (in Carrier and Wei, arXiv:cond-mat/0403409), while its gaps are usually too narrow, and its spin splittings have had only one test against measurement (Sakano et al., arXiv:1205.3005)."}, "notes": ["The bands, and so the gap, were made self-consistent with spin–orbit coupling, with no atom moved.", "The crystal has an inversion, which with time reversal keeps every level twofold, so no band's spins are split.", "Coordinates of k are in the reciprocal axes of the conventional cell.", "The remaining notes are on the crystal's structure and ground state.", "Without spin–orbit coupling, the gap in r²SCAN+rVV10 of a halide of Tl or Pb is typically about 10% too narrow.", "With spin–orbit coupling a gap in r²SCAN+rVV10 is usually too narrow, so it needn't be nearer the real one than the gap without."], "structure": {"cell": {"a": 4.618, "c": 32.59}, "sites": [["Tl", "4e", 0, 0, 0.1974], ["Tl", "4e", 0, 0, 0.4008], ["Ga", "2a", 0, 0, 0], ["Br", "2b", 0, 0, 0.5], ["Br", "4e", 0, 0, 0.0939], ["Br", "4e", 0, 0, 0.2971]], "relaxed_in": "r²SCAN+rVV10", "starting_structure": "a calculated one from the Alexandria database"}, "values": {"r²SCAN_gap_without_the_coupling_eV": 2.19, "r²SCAN_gap_with_the_coupling_eV": 1.98, "valence_top_at": "zone-boundary point k = (0.5, 0, 0.5)", "conduction_bottom_at": "zone-boundary point k = (0.5, 0, 0.5)", "valence_spin_splitting_meV": 0, "valence_spin_splitting_coefficient_α_eV_Å": 0, "conduction_spin_splitting_meV": 0, "conduction_spin_splitting_coefficient_α_eV_Å": 0}, "ground_state": {"method": "r²SCAN+rVV10", "program": "dft", "energy_above_hull_meV_per_atom": 80, "magnetic_order": "none"}, "notes_on_the_results": {"notes": ["Without the coupling, neither edge is a threefold level that lies clear of the other bands, so no split-off energy is given."]}, "run_times": {"this_property": ["r²SCAN single point, 2 runs (10 atoms): 5 s (25 k-points) and 10 s (128 k-points) on 4 vCPUs.", "r²SCAN single point with band energies, 2 runs (10 atoms, 25 k-points): 14 s (bands at 24 k-points) and 21 s (bands at 50 k-points) on 4 vCPUs (Intel Xeon).", "r²SCAN+SOC single point with band energies (10 atoms, 25 k-points, with a search for the band edges over many further k-points): 11 s on 16 vCPUs (Intel Xeon).", "Together these used 6.3 vCPU-minutes."]}}